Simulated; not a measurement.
{"formula": "CaPd2Ge2", "space_group": "I4/mmm", "property": "vacancy", "of": {"defect": "Ca vacancy", "charge": 0}, "method": {"name": "r²SCAN supercell, relaxed in a fixed cell", "program": "dft", "known_error": "In 25 pure metals the vacancy's energy was 0.3 eV from the measured one on average and up to 1.1 eV off; no alloy or metallic compound was checked, and of magnetic compounds only two oxides, whose O vacancies were 0.3 and 0.9 eV too high."}, "notes": ["It is in a supercell of 50 atoms that repeats every 9.6 Å.", "In the compound the chemical potential of Ca is at most its element's, and wherever it is lower, the vacancy costs less by as much."], "caution": "The crystal's structure or ground state is in some doubt; see the notes after the results.", "values": {"formation_energy_with_its_atom_put_in_its_element_eV": 3.49, "the_same_with_no_atom_moved_eV": 3.51, "element_as": "fcc Ca (space group Fm-3m)", "change_of_net_moment_muB": 0.0}, "structure": {"cell": {"a": 4.294, "c": 10.165}, "sites": [["Ca", "2a", 0, 0, 0], ["Pd", "4d", 0, 0.5, 0.25], ["Ge", "4e", 0, 0, 0.3766]], "relaxed_in": "r²SCAN", "starting_structure": "a calculated one from the Materials Project"}, "ground_state": {"method": "r²SCAN", "program": "dft", "energy_above_hull_meV_per_atom": 0, "magnetic_order": "none"}, "notes_on_the_results": {"notes": ["Relaxing moves the nearest atoms: 10 Ge by 0.03 Å inwards on average; 8 Pd by 0.01 Å outwards.", "A learned potential (PET-OMat) gave DFT its first guess, and found no other low minimum by pushing the atoms around this vacancy.", "The remaining notes are on the crystal's structure and ground state.", "Learned potentials relaxed some other structures of this formula and put them higher, and DFT didn't calculate them, so one may still be lower."]}, "run_times": {"this_property": ["The learned potential PET-OMat, relaxations of a supercell with a vacancy (49 atoms, 1 defect position): 35 s on 16 vCPUs (AMD EPYC).", "r²SCAN relaxation in a fixed cell, 2 runs (18 k-points, 4 steps): 24 s (49 atoms) and 34 s (50 atoms) on 16 vCPUs (AMD EPYC).", "r²SCAN single point, 5 runs: from 20 s (49 atoms, 18 k-points) to 2.5 min (49 atoms, 175 k-points) on 16 vCPUs (AMD EPYC), summing to 4.8 min.", "r²SCAN single point (5 atoms, 180 k-points): 10 s on 4 vCPUs (AMD EPYC).", "Together these used 1.7 vCPU-hours.", "Its runs, timed or not, include those on the perfect crystal, but not any shared ones behind its element's energy."]}}